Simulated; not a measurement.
{"formula": "Ti2FeGa3", "space_group": "P6_3/mmc", "property": "Bader charges", "method": {"name": "r²SCAN, with Bader's analysis of the density", "program": "our DFT code", "known_error": "In our tests on over 100 crystals, our DFT code's and VASP's mean charges of an element differed by 0.01 e in the median, and by about 0.3 e at most, in perchlorates, where our DFT code's match a calculation with all the electrons."}, "notes": ["A Bader charge is not an oxidation state: in a salt it's usually smaller, and in an alloy it also counts how the atoms share the space.", "Our own script averages the atoms' charges, and gives any maximum of the density on a bond between two like atoms of a non-metal or metalloid to those atoms.", "Electrons between the atoms, as in an electride, count as an atom's unless the density has a maximum there.", "The remaining notes are on the crystal's structure and ground state.", "r²SCAN puts the magnetic metals Cr, Fe and Co too low in energy beside many of their compounds, so one that has been made can seem unstable, most of all where that element is among its competing phases.", "A non-collinear magnetic order, of which none was calculated, may be lower.", "r²SCAN can give a metal moments that are too large, or that the real one lacks, and can choose the wrong order."], "caution": "The crystal's structure or ground state is in some doubt; see the notes after the results.", "structure": {"cell": {"a": 5.028, "c": 8.014}, "sites": [["Ti", "4f", "1/3", "2/3", 0.0586], ["Fe", "2a", 0, 0, 0], ["Ga", "6h", 0.8308, 0.6616, 0.25]], "relaxed_in": "r²SCAN", "starting_structure": "a calculated one from the Alexandria database"}, "values": {"mean_charges_e": {"Ti": 1.14, "Fe": -0.52, "Ga": -0.58}, "mean_basin_volumes_Å3": {"Ti": 12.1, "Fe": 14.9, "Ga": 16.2}}, "ground_state": {"method": "r²SCAN", "program": "our DFT code", "energy_above_hull_meV_per_atom": 56, "magnetic_order": "antiferromagnetic"}, "notes_on_the_results": {"notes": ["The remaining notes are on the crystal's structure and ground state.", "In its magnetic order, a distortion strains the crystal by up to 0.2%, which is averaged out in the structure that is given."]}, "run_times": {"this_property": ["Our DFT code, r²SCAN single point with Bader charges (24 atoms, 240 k-points, spin-polarised): 1.9 min on 16 vCPUs (Intel Xeon)."]}}